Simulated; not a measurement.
{"formula": "HgCdTe2", "space_group": "P-4m2", "property": "core-level shift in X-ray photoemission", "of": {"line": "Cd 3d", "reference": "cadmium, in space group 194"}, "method": {"name": "r²SCAN without spin–orbit coupling, with a core electron taken out of one atom in a supercell of 32 atoms, and the valence electrons relaxed (ΔSCF). Our own script subtracts the reference crystal's result", "program": "VASP 6.6.1, with our DFT code and pydefect 0.10.1 for a charged supercell's images", "known_error": "In our tests on 31 lines of mostly covalent crystals with a gap and no oxygen or halogen, it missed the measured shifts by 0.3 eV on average, usually too high, and by about 0.9 in diamond, AlN and ZnS, while in ionic oxides most shifts were about 1 eV too high."}, "notes": ["The hole leaves the supercell charged. The screening part includes a correction of +0.19 eV for its periodic images, with the electrons' permittivity of 10.6 to 10.8 that our DFT code gives in r²SCAN.", "Counted from the valence band's top, as the known error's measurements of such crystals are too, a shift tells as much of that top as of the atom's charge. Counted from the Fermi level, as most spectra are, the line would lie higher by up to that top's real distance from the conduction band. The top is r²SCAN's, whose error differs between kinds of state, so a small shift between two crystals with unlike tops may be the functional's.", "If the valence band's top is mainly of the p states of Te, spin–orbit coupling would raise it, and the shift with it, by tenths of an eV.", "A positive shift is a higher binding energy than the reference's. The initial-state part is from the level's depth in the ground state, and the screening part is positive where the hole is screened less well than in the reference. Satellites, vibrations and surfaces are left out.", "The level's depth is from the crystal's own cell, and the screening part from two runs of the supercell with the same settings, with the hole and without. There the hole's atom is a species of its own, and the others may have softer PAW files.", "The reference was calculated at its measured structure.", "The remaining notes are on the crystal's structure and ground state.", "The ground state's two gaps alone don't show whether spin–orbit coupling has inverted the bands.", "With spin–orbit coupling a gap in r²SCAN+rVV10 is usually too narrow, unless the bands are inverted, so it needn't be nearer the real one than the gap without."], "caution": "The crystal's structure or ground state is in some doubt; see the notes after the results.", "values": {"binding_energy_from_the_valence_band_top_eV": 404.72, "binding_energy_shift_eV": -0.48, "initial_state_part_eV": -1.15, "screening_part_eV": 0.68, "counted_from": "the valence band's top", "reference_counted_from": "the Fermi level"}, "structure": {"cell": {"a": 4.615, "c": 6.511}, "sites": [["Hg", "1a", 0, 0, 0], ["Cd", "1c", 0.5, 0.5, 0.5], ["Te", "2g", 0, 0.5, 0.2511]], "relaxed_in": "r²SCAN+rVV10", "starting_structure": "an ordered model of a disordered alloy, made by putting other elements into a structure from the Materials Project or the Crystallography Open Database and relaxing it with the learned potential PET-OMat"}, "ground_state": {"method": "r²SCAN+rVV10", "program": "our DFT code", "energy_above_hull_meV_per_atom": 5, "magnetic_order": "none"}, "notes_on_the_results": {"notes": ["The remaining notes are on the crystal's structure and ground state.", "In r²SCAN+rVV10, a gap as narrow as this crystal's is often half the real one, or less."]}, "run_times": {"this_property": ["Our DFT code, r²SCAN DFPT permittivity and Born charges with their ground state (4 atoms, 256 k-points, 1,372-point k-mesh for the density and further k-points of its own for the field's response): 79 s on 4 vCPUs (AMD EPYC).", "pydefect, image-charge correction: 2 s on 4 vCPUs (AMD EPYC).", "Its runs, timed or not, include those on its reference."]}}